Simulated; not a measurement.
{"formula": "Cu2ScO4", "space_group": "I4_1/a", "property": "vacancy", "of": {"defect": "Sc vacancy", "charge": 0}, "method": {"name": "r²SCAN supercell, relaxed in a fixed cell", "program": "dft", "known_error": "In 25 pure metals the vacancy's energy was 0.3 eV from the measured one on average and up to 1.1 eV off, and five vacancies other than O's in compounds with a gap were 0.2 to 1.1 eV too low; no alloy or metallic compound was checked, and of magnetic compounds only two oxides, whose O vacancies were 0.3 and 0.9 eV too high."}, "notes": ["Only the neutral defect was calculated, though in a crystal with a gap a charged one may cost less.", "The remaining notes are on the crystal's structure and ground state.", "r²SCAN can choose the wrong magnetic order, or give one to a crystal that really has none."], "caution": "Some of these results are doubtful; see the notes after them.", "structure": {"origin_choice": 2, "cell": {"a": 5.434, "c": 9.365}, "sites": [["Cu", "8c", 0, 0, 0], ["Sc", "4b", 0, 0.25, 0.625], ["O", "16f", 0.1547, 0.0546, 0.8219]], "relaxed_in": "r²SCAN", "starting_structure": "a calculated one from the Alexandria database"}, "values": {"formation_energy_with_its_atom_put_in_its_element_eV": null, "element_as": null, "change_of_net_moment_muB": null}, "ground_state": {"method": "r²SCAN", "program": "dft", "energy_above_hull_meV_per_atom": 5, "magnetic_order": "antiferromagnetic"}, "notes_on_the_results": {"notes": ["Those differ slightly, which adds to the error of any difference between the runs, and can by itself fail a check.", "Its energy isn't settled. It changes the moments of atoms over 5.0 Å away by up to 0.5 μB, so the supercell has left the crystal's magnetic state. In a supercell of 112 atoms that repeats every 10.8 Å, the calculation gave 11.63 eV for the vacancy, against hcp Sc (space group P6_3/mmc, ferromagnetic in r²SCAN, unlike the real metal; the moments lower that metal by about 40 meV per Sc atom). The cell's net moment changed by 0.97 μB. A lone vacancy's energy in this crystal may be very different, so nothing here counts as a value. A learned potential (PET-OMat) gave DFT its first guess. Eight further starting structures for DFT had a new bond between two of the vacancy's anions, or one anion moved into the empty site. Those that finished gave no clearly lower form.", "The remaining notes are on the crystal's structure and ground state.", "In its magnetic order, a distortion strains the crystal by up to 2.2% and shifts atoms by up to 0.04 Å, which is averaged out in the structure that is given.", "Without a U, the gap in r²SCAN of a compound with moments on an open d shell can be several times too narrow."]}, "run_times": {"this_property": ["The learned potential PET-OMat, relaxations of a supercell with a vacancy (111 atoms, 1 defect position): 78 s on 16 vCPUs (AMD EPYC).", "r²SCAN relaxation in a fixed cell, 8 runs (12 k-points, spin-polarised): from 3.0 min (112 atoms, 5 steps) to 17 min (111 atoms, 21 steps) on 16 vCPUs (AMD EPYC), summing to 75 min.", "r²SCAN single point, 15 runs (spin-polarised): from 14 s (14 atoms, 96 k-points) to 5.8 min (111 atoms, 36 k-points) on 16 vCPUs (AMD EPYC), summing to 39 min.", "r²SCAN single point (111 atoms, 12 k-points, spin-polarised): 11 min on 16 vCPUs (AMD EPYC).", "r²SCAN relaxation in a fixed cell, with its SCF unconverged, 4 runs (111 atoms, 12 k-points, spin-polarised): from 28 min to 2.1 h (7 steps) on 16 vCPUs (AMD EPYC), summing to 4.4 h.", "r²SCAN relaxation in a fixed cell, out of memory, 2 runs (111 atoms, 12 k-points, spin-polarised): 6 to 7 s each on 32 vCPUs (AMD EPYC).", "Together these used 104 vCPU-hours.", "Its runs, timed or not, include those on the perfect crystal, but not any shared ones behind its element's energy."]}}